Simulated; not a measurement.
{"formula": "Ba7Ag2Au2", "space_group": "Imm2", "property": "relaxed structure and formation energy", "method": {"name": "r²SCAN", "program": "dft", "known_error": "On alloys and other crystals with few anions or none in our tests, it missed measured formation enthalpies by 0.05 eV per atom and volumes by 1.5% on average. Its competing phases and elements may have used any of our builds. Put on one zero, their energies agreed within 0.13 meV per atom in nine of ten, but about one magnetic run in fifty ended in another state."}, "notes": ["The values with spin–orbit coupling rest on a further run, with no atom moved and the spins started along c. All the others leave it out.", "The hull is built from a list of measured and predicted phases of these elements, in the same method. Most of those were relaxed by a learned potential and then loosely by DFT, which in a few left the potential's cell as it was.", "In our tests the cohesive energies of 22 transition metals missed by 0.4 eV per atom on average, and a compound carries its elements' errors in proportion.", "The states at the Fermi level are averaged over about 0.1 eV.", "A label such as Ba1 counts that element's sites, in the structure's order.", "The formation energy is relative to bcc Ba, fcc Ag and fcc Au.", "Our list of phases has no other structure of this formula, so none was compared."], "caution": "Some of these results are doubtful; see the notes after them.", "structure": {"cell": {"a": 4.525, "b": 18.337, "c": 11.184}, "sites": [["Ba", "2a", 0, 0, 0], ["Ba", "4d", 0, 0.1138, 0.3808], ["Ba", "4d", 0, 0.3043, 0.5811], ["Ba", "4d", 0, 0.3719, 0.2321], ["Ag", "2a", 0, 0, 0.6384], ["Ag", "2b", 0, 0.5, 0.7231], ["Au", "4d", 0, 0.2433, 0.8711]], "relaxed_in": "r²SCAN", "before_relaxation": {"source": "a calculated one from the Alexandria database", "space_group": "Imm2", "cell": {"a": 4.586, "b": 18.231, "c": 11.239}, "sites": [["Ba", "2a", 0, 0, 0], ["Ba", "4d", 0, 0.114, 0.3923], ["Ba", "4d", 0, 0.3101, 0.5967], ["Ba", "4d", 0, 0.3672, 0.2394], ["Ag", "2a", 0, 0, 0.6532], ["Ag", "2b", 0, 0.5, 0.7278], ["Au", "4d", 0, 0.2437, 0.887]]}}, "values": {"formation_energy_eV_per_atom": -0.367, "energy_above_hull_meV_per_atom": 42, "cohesive_energy_eV_per_atom": 2.81, "band_gap_eV": 0.0, "states_at_fermi_level_per_eV_per_atom": 0.8, "unenhanced_sommerfeld_coefficient_mJ_per_K2_per_mol_of_atoms": 1.89, "density_g_per_cm3": 5.62, "volume_Å3_per_atom": 42.18, "magnetic_order": "antiferromagnetic", "kind_of_order_is_decided_in_this_method": false, "net_moment_μB_per_formula_unit": 0.0, "formation_energy_with_spin_orbit_eV_per_atom": -0.366, "band_gap_with_spin_orbit_eV": 0.0, "states_at_fermi_level_with_spin_orbit_per_eV_per_atom": 0.85, "dimensions_of_bonding": 3, "is_polar": true, "nearest_neighbours_Å": {"Ba–Ag": 3.37, "Ba–Au": 3.38}, "neighbours": {"Ba1": "3 Ag (2 at 3.37 and 1 at 4.04 Å, the nearest two 84° apart) and 10 Ba (4 at 4.34, 4 at 4.43 and 2 at 4.53 Å)", "Ba2": "2 Au at 3.46 Å, 3 Ag (2 at 3.55 and 1 at 3.56 Å) and 4 Ba (1 at 4.15, 1 at 4.17 and 2 at 4.31 Å)", "Ba3": "3 Au (2 at 3.38 and 1 at 3.43 Å), 1 Ag at 3.92 Å and 8 Ba at 4.09 to 4.34 Å", "Ba4": "2 Ag at 3.42 Å, 2 Au at 3.46 Å and 9 Ba at 4.09 to 4.54 Å", "Ag1": "7 Ba (4 at 3.42, 2 at 3.56 and 1 at 4.04 Å)", "Ag2": "8 Ba (2 at 3.37, 4 at 3.55 and 2 at 3.92 Å)", "Au": "7 Ba (2 at 3.38, 1 at 3.43 and 4 at 3.46 Å)"}, "lowest_mixture_of_other_formulas": [{"formula": "BaAg", "space_group": "Pnma", "share_of_atoms": 0.364, "formation_energy_eV_per_atom": -0.267, "structure_is_from": "the Materials Project"}, {"formula": "Ba3Au", "space_group": "P6_322", "share_of_atoms": 0.364, "formation_energy_eV_per_atom": -0.436, "structure_is_from": "our own calculations"}, {"formula": "Ba2Au", "space_group": "Fd-3m", "share_of_atoms": 0.273, "formation_energy_eV_per_atom": -0.562, "structure_is_from": "Alexandria"}], "energy_above_that_mixture_meV_per_atom": 42}, "notes_on_the_results": {"notes": ["DFT reaches this structure both by itself and after a learned potential has taken the relaxation's first steps. No distortion of lower symmetry was looked for, except any that an order of spins or orbitals brings, so the crystal may be unstable against one.", "The magnetic order is undecided, since the lowest states are too close to rank with confidence. Only some starts reach its moments, and DFT often gives such a metal moments that the real one lacks, so this one's may not be real."]}, "run_times": {"relaxation_and_ground_state": ["The learned potential PET-MAD, first guess at the structure, which DFT may not use (11 atoms): 10 s on 4 vCPUs (AMD EPYC).", "r²SCAN single point, 8 runs (11 atoms): from 18 s (96 k-points, light settings) to 97 s (24 k-points, spin-polarised) on 4 vCPUs (AMD EPYC), summing to 9.3 min.", "r²SCAN single point, 4 runs (spin-polarised, light settings): from 36 s (11 atoms, 80 k-points) to 4.2 min (22 atoms, 48 k-points) on 16 vCPUs (AMD EPYC), summing to 9.5 min.", "r²SCAN relaxation, 4 runs: from 19 s (11 atoms, 216 k-points, 2 steps) to 3.1 min (22 atoms, 108 k-points, spin-polarised, 5 steps) on 16 vCPUs (AMD EPYC), summing to 6.0 min.", "r²SCAN relaxation (11 atoms, 40 k-points, 3 steps): 26 s on 4 vCPUs (AMD EPYC).", "r²SCAN single point with band energies (22 atoms, 108 k-points, bands at 84 k-points, spin-polarised): 5.4 min on 16 vCPUs (AMD EPYC).", "r²SCAN single point with density of states (22 atoms, 24 k-points, 192-point k-mesh for the density of states, spin-polarised): 1.9 min on 16 vCPUs (AMD EPYC).", "r²SCAN+SOC single point with density of states (22 atoms, 24 k-points, 192-point k-mesh for the density of states): 5.4 min on 16 vCPUs (AMD EPYC).", "Together these used 8.2 vCPU-hours."]}}